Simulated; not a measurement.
{"formula": "La3PdGe2", "space_group": "Pnma", "property": "Bader charges", "method": {"name": "r²SCAN, with Bader's analysis of the density", "program": "our DFT code", "known_error": "In our tests on over 100 crystals, our DFT code's and VASP's mean charges of an element differed by 0.01 e in the median, and by about 0.3 e at most, in perchlorates, where our DFT code's match a calculation with all the electrons."}, "notes": ["Sites are numbered by element in the order of the structure's list, and are given only where an element's atoms differ by 0.05 e or more.", "A Bader charge is not an oxidation state: in a salt it's usually smaller, and in an alloy it also counts how the atoms share the space.", "Our own script averages the atoms' charges, and gives any maximum of the density on a bond between two like atoms of a non-metal or metalloid to those atoms.", "Electrons between the atoms, as in an electride, count as an atom's unless the density has a maximum there.", "The remaining notes are on the crystal's structure and ground state.", "r²SCAN can give a metal moments that are too large, or that the real one lacks, and can choose the wrong order."], "caution": "The crystal's structure or ground state is in some doubt; see the notes after the results.", "values": {"mean_charges_e": {"La": 1.36, "Pd": -1.05, "Ge": -1.51}, "charges_of_unlike_sites_e": {"La1": 1.41, "La2": 1.32, "La3": 1.34, "Ge1": -1.65, "Ge2": -1.36}, "mean_basin_volumes_Å3": {"La": 25.7, "Pd": 23.6, "Ge": 32.0}}, "structure": {"cell": {"a": 12.162, "b": 4.472, "c": 12.121}, "sites": [["La", "4c", 0.0568, 0.25, 0.1308], ["La", "4c", 0.2184, 0.25, 0.8081], ["La", "4c", 0.3788, 0.25, 0.0566], ["Pd", "4c", 0.125, 0.25, 0.3736], ["Ge", "4c", 0.3093, 0.25, 0.4982], ["Ge", "4c", 0.4829, 0.25, 0.8115]], "relaxed_in": "r²SCAN", "starting_structure": "a calculated one from the Alexandria database"}, "ground_state": {"method": "r²SCAN", "program": "our DFT code", "energy_above_hull_meV_per_atom": 7, "magnetic_order": "ferromagnetic", "kind_of_order_is_decided_in_this_method": false}, "notes_on_the_results": {"notes": ["The remaining notes are on the crystal's structure and ground state.", "The magnetic order is undecided, since a rougher run with opposed spins, which are slight within the atomic spheres, ended near or below parallel spins and wasn't followed up."]}, "run_times": {"this_property": ["Our DFT code, r²SCAN single point with Bader charges (24 atoms, 144 k-points, spin-polarised): 4.0 min on 16 vCPUs (AMD EPYC)."]}}